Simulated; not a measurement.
{"formula": "Zr2Cr3Si", "space_group": "Cmcm", "property": "magnetic ordering temperature, exchange couplings and magnons", "method": {"name": "r²SCAN linear response, with a classical Monte Carlo", "program": "The DFT code and UppASD 6.0.2"}, "notes": ["The spins are turned slightly, with all the electrons free to relax, and the energy is mapped on E = −Σ J e·e over pairs of unit vectors, so a positive J favours parallel spins.", "The model leaves out anisotropy, which can hold a collinear order against a small gain.", "The Curie–Weiss temperature is much rougher than an ordering temperature, and can have the wrong sign where couplings compete.", "A coupling's neighbours are the number of such pairs that an atom of its first site has, on average.", "An element's sites are numbered as they come in the structure.", "The remaining notes are on the crystal's structure and ground state.", "r²SCAN puts the magnetic metals Cr, Fe and Co too low in energy beside many of their compounds, so one that has been made can seem unstable, most of all where that element is among its competing phases.", "A non-collinear magnetic order, of which none was calculated, may be lower.", "r²SCAN can give a metal moments that are too large, or that the real one lacks, and can choose the wrong order.", "r²SCAN's large moments on Cr made several metals' volumes over 5% too large in our tests."], "caution": "Some of these results are doubtful; see the notes after them.", "structure": {"cell": {"a": 5.393, "b": 8.705, "c": 8.362}, "sites": [["Zr", "8f", 0, 0.3356, 0.0576], ["Cr", "4c", 0, 0.8272, 0.25], ["Cr", "8g", 0.2475, 0.587, 0.25], ["Si", "4a", 0, 0, 0]], "relaxed_in": "r²SCAN", "starting_structure": "a calculated one from the Alexandria database"}, "values": {"curie_temperature_K": null, "mean_field_temperature_K": null, "curie_weiss_temperature_K": -923, "model_keeps_the_order": false, "magnon_bandwidth_meV": null, "mean_spins_with_what_they_induce_μB": {"Cr2": 2.13, "Cr1": 1.74}, "chief_couplings": [{"pair": "Cr2–Cr1", "distance_Å": 2.48, "neighbours": 1, "spins": "opposed", "J_meV": -209.5}, {"pair": "Cr2–Cr1", "distance_Å": 2.64, "neighbours": 1, "spins": "opposed", "J_meV": -138.7}, {"pair": "Cr2–Cr1", "distance_Å": 4.46, "neighbours": 2, "spins": "opposed", "J_meV": 16.6}, {"pair": "Cr2–Cr2", "distance_Å": 2.67, "neighbours": 1, "spins": "parallel", "J_meV": 2.7}, {"pair": "Cr2–Cr2", "distance_Å": 2.72, "neighbours": 1, "spins": "parallel", "J_meV": -37.8}, {"pair": "Cr2–Cr2", "distance_Å": 4.45, "neighbours": 2, "spins": "parallel", "J_meV": 16.5}, {"pair": "Cr2–Cr2", "distance_Å": 5.39, "neighbours": 2, "spins": "parallel", "J_meV": -17.2}, {"pair": "Cr2–Cr2", "distance_Å": 5.73, "neighbours": 4, "spins": "parallel", "J_meV": 14.7}]}, "ground_state": {"method": "r²SCAN", "program": "dft", "energy_above_hull_meV_per_atom": 208, "magnetic_order": "ferrimagnetic", "kind_of_order_is_decided_in_this_method": null}, "notes_on_the_results": {"notes": ["In this calculation it is a metal. The moment on Zr (0.24 μB) counts as induced, and not as a spin. Induced moments are by Hirshfeld's partitioning.", "All of one atom's couplings add up to: Cr2 +356, Cr1 +563 meV. In such a sum each counts as positive where it favours this order. The model fades them out between 12 and 24 Å, and each sum is of the faded ones, though the chief couplings are given whole. In the model, parallel spins lie 348 meV per spin above this order, with the structure held.", "Cooled in UppASD, the model ends in a spiral or canted state, 1.8 meV per spin below this order. That gain is 0.8% of the cooled state's energy. In that state the Cr2–Cr1 pairs at 4.46 Å that are opposed in this order have a mean cosine of −0.02, and the Cr2–Cr2 pairs at 5.73 Å that are parallel in this order have a mean cosine of +0.10.", "In a classical Monte Carlo (UppASD) the cooled state orders at 510 K, against 1880 K in mean field. Since that state isn't the collinear order that was calculated, neither of its temperatures is given as a value. Couplings from small turns may not hold so far from the calculated order, so they suggest only that turning some spins would lower it. In a ferrimagnet the Curie–Weiss temperature describes only the susceptibility far above the transition, and says little about the transition itself.", "The response is on a k-mesh of 500 points, with a smearing of 0.1 eV.", "A metal's distant couplings converge slowly. In our test on 142 metals of up to 16 atoms, by the force theorem, a k-mesh 1.5 times as fine, with the couplings faded out by 36 Å, changed the mean-field temperature by a median 1%. It changed those stiffnesses and magnon speeds that we would give as values by a median 3%, and one in ten by over 14%, and it reversed the order's stability against small turns in 9 of the metals.", "The remaining notes are on the crystal's structure and ground state.", "Whether the kind of order is decided isn't given, since it didn't pass our checks.", "The crystal's relaxation began in space group P6_3/mmc with 12 atoms in the primitive cell, and didn't keep that symmetry."]}, "run_times": {"this_property": ["r²SCAN single point (12 atoms, 96 k-points, spin-polarised, light settings): 21 s on 4 vCPUs (Intel Xeon).", "r²SCAN single point with exchange couplings (12 atoms, 500 k-points, spin-polarised): 23 min on 8 vCPUs (Intel Xeon).", "UppASD, classical Heisenberg Monte Carlo temperature scan with the model's ground state (6 spins and 5,316 couplings per cell, supercells of some thousands of spins): 12 min on 4 vCPUs (AMD EPYC).", "Together these used 3.9 vCPU-hours."]}}